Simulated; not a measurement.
{"formula": "C14H12F2N6O2S", "space_group": "P-1", "property": "spin–orbit splittings at the band edges", "method": {"name": "r²SCAN with spin–orbit coupling", "program": "dft", "known_error": "In our tests on 11 semiconductors with no atom heavier than tellurium, r²SCAN's split-off energies were typically 5% under the measured ones (in Carrier and Wei, arXiv:cond-mat/0403409), while its gaps are usually too narrow, and its spin splittings have had only one test against measurement (Sakano et al., arXiv:1205.3005)."}, "notes": ["The bands, and so the gap, were made self-consistent with spin–orbit coupling, with no atom moved.", "The crystal has an inversion, which with time reversal keeps every level twofold, so no band's spins are split.", "Coordinates of k are in the reciprocal axes of the conventional cell.", "The remaining notes are on the crystal's structure and ground state.", "In a crystal of molecules, the gap in r²SCAN+rVV10 was typically 35 to 45% narrower than by G₀W₀ in our tests."], "values": {"r²SCAN_gap_without_the_coupling_eV": 2.96, "r²SCAN_gap_with_the_coupling_eV": 2.96, "valence_top_at": "zone-boundary point k = (0.5, 0, −0.5)", "conduction_bottom_at": "zone-boundary point k = (−0.5, 0.5, 0.5)", "valence_spin_splitting_meV": 0, "valence_spin_splitting_coefficient_α_eV_Å": 0, "conduction_spin_splitting_meV": 0, "conduction_spin_splitting_coefficient_α_eV_Å": 0}, "structure": {"cell": {"a": 6.696, "b": 7.38, "c": 15.018, "alpha": 96.52, "beta": 96.69, "gamma": 93.17}, "sites": [["C", "2i", 0.0086, 0.2517, 0.0072], ["C", "2i", 0.1009, 0.7269, 0.9171], ["C", "2i", 0.1394, 0.0085, 0.3156], ["C", "2i", 0.1578, 0.457, 0.1629], ["C", "2i", 0.1949, 0.3384, 0.011], ["C", "2i", 0.2119, 0.0184, 0.2293], ["C", "2i", 0.2154, 0.3853, 0.5328], ["C", "2i", 0.2401, 0.4661, 0.4559], ["C", "2i", 0.2473, 0.4839, 0.6187], ["C", "2i", 0.3013, 0.8268, 0.9221], ["C", "2i", 0.2943, 0.652, 0.4639], ["C", "2i", 0.3027, 0.67, 0.6231], ["C", "2i", 0.3245, 0.7572, 0.5479], ["C", "2i", 0.4357, 0.6052, 0.1957], ["H", "2i", 0.0573, 0.8336, 0.0537], ["H", "2i", 0.0088, 0.0896, 0.3206], ["H", "2i", 0.0939, 0.8666, 0.3215], ["H", "2i", 0.1496, 0.4935, 0.7455], ["H", "2i", 0.215, 0.3856, 0.3902], ["H", "2i", 0.2588, 0.0584, 0.3699], ["H", "2i", 0.2795, 0.9686, 0.9105], ["H", "2i", 0.2896, 0.3345, 0.9572], ["H", "2i", 0.3146, 0.714, 0.4035], ["H", "2i", 0.3852, 0.8303, 0.9891], ["H", "2i", 0.3875, 0.7693, 0.8702], ["H", "2i", 0.3628, 0.903, 0.556], ["O", "2i", 0.2427, 0.1904, 0.8086], ["O", "2i", 0.4271, 0.1495, 0.672], ["N", "2i", 0.0271, 0.6229, 0.8408], ["N", "2i", 0.2073, 0.4067, 0.697], ["N", "2i", 0.2701, 0.0261, 0.1603], ["N", "2i", 0.2669, 0.4408, 0.0898], ["N", "2i", 0.2673, 0.5622, 0.2318], ["N", "2i", 0.4464, 0.5381, 0.1106], ["S", "2i", 0.3533, 0.2629, 0.7429], ["F", "2i", 0.1548, 0.2073, 0.5249], ["F", "2i", 0.3318, 0.7662, 0.7058]], "relaxed_in": "r²SCAN+rVV10", "starting_structure": "a measured one from the Crystallography Open Database"}, "ground_state": {"method": "r²SCAN+rVV10", "program": "dft", "energy_above_hull_meV_per_atom": 321, "magnetic_order": "none"}, "notes_on_the_results": {"notes": ["Without the coupling, neither edge is a threefold level that lies clear of the other bands, so no split-off energy is given.", "The remaining notes are on the crystal's structure and ground state.", "Its volume ends 8% smaller than in the measured structure from which it began. The calculation leaves out thermal and zero-point expansion."]}, "run_times": {"this_property": ["r²SCAN single point, 2 runs (74 atoms): 7 s (18 k-points) and 41 s (60 k-points) on 16 vCPUs.", "r²SCAN single point with band energies, 2 runs (74 atoms, 18 k-points): 32 s (bands at 96 k-points) and 52 s (bands at 45 k-points) on 16 vCPUs.", "r²SCAN+SOC single point with band energies (74 atoms, 18 k-points, with a search for the band edges over many further k-points): 32 s on 16 vCPUs (AMD EPYC).", "Together these used 44 vCPU-minutes."]}}